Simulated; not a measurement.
{"formula": "BaPt2BiSb", "space_group": "P2_1/m", "property": "Mössbauer parameters", "of": {"nucleus": "121Sb"}, "method": {"name": "r²SCAN+rVV10", "program": "dft", "known_error": "In our tests its isomer shifts missed 16 measured ones by 0.5 mm/s on average, and its quadrupole couplings missed 83 measured ones of various elements, three of them Sb's, by 10% in the median."}, "notes": ["The parameters are for atoms at rest. Velocities are for the γ ray of 37.13 keV. The coupling is eQVzz, for the ground level's tabulated quadrupole moment Q of −543 mb (Stone, IAEA, INDC(NDS)-0833, 2021).", "The isomer shift is against InSb, from the density at the nucleus by a straight line that is fitted to the measured shifts of 16 sites. In our tests that line put InSb itself at +0.47 mm/s, and not at zero. How well it ranks similar crystals hasn't been tested.", "Spin–orbit coupling is left out, which can move the gradients at and beside Pt, Bi and Sb. In our tests it moved some heavy elements' by next to nothing, and Bi's in Bi₂Se₃ by over half.", "Where the asymmetry is near 1, the signs and Vzz's axis say little."], "structure": {"cell": {"a": 4.865, "b": 4.768, "c": 10.719, "beta": 91.56}, "sites": [["Ba", "2e", 0.244, 0.25, 0.2397], ["Pt", "2e", 0.2527, 0.25, 0.6379], ["Pt", "2e", 0.8073, 0.25, 0.0015], ["Bi", "2e", 0.7493, 0.25, 0.5008], ["Sb", "2e", 0.291, 0.25, 0.8849]], "relaxed_in": "r²SCAN+rVV10", "starting_structure": "a calculated one from the Open Quantum Materials Database"}, "values": {"sites": {"Sb": {"isomer_shift_mm_per_s": 1.18, "quadrupole_coupling_mm_per_s": -1.23, "Vzz_1e21_V_per_m2": 2.8, "asymmetry": 0.82, "Vzz_axis": "at 41° to its shortest bond (to Pt)"}}}, "ground_state": {"method": "r²SCAN+rVV10", "program": "dft", "energy_above_hull_meV_per_atom": 0, "magnetic_order": "none"}, "notes_on_the_results": {"notes": ["By Löwdin's projections, Sb's valence shell holds 1.56 s and 3.40 p electrons, of which the p orbital along the axis of Vzz holds 1.12 electrons, and the two across it 1.14 each on average. These counts move charge from anions to cations, so they compare only between sites with like neighbours, and to about 0.03 electron. In our tests an imbalance of under 0.2 electron followed the gradient poorly. In a few test crystals an s electron was worth about −19 mm/s of shift, and a p electron +1."]}, "run_times": {"this_property": ["r²SCAN+rVV10 single point with electric field gradients, 2 runs (10 atoms): 27 s (770 k-points) and 52 s (1,584 k-points) on 16 vCPUs (AMD EPYC).", "r²SCAN+rVV10 single point (10 atoms, 360 k-points): 23 s on 16 vCPUs (AMD EPYC).", "Together these used 27 vCPU-minutes."]}}